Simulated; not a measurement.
{"formula": "Ba4Ga3Ge", "space_group": "Pmm2", "property": "magnetic moments under pressure", "method": {"name": "r²SCAN, from cells of slightly less and more volume with the shape and atoms relaxed, at 0 K", "program": "dft", "known_error": "In our tests of r²SCAN on three strongly magnetic metals, the net moment's fall with pressure was within 12% of the measured one in two of them, but three times too small in YFe₂, and in 29 crystals whose d ln m/d ln V was 1 or more, another meta-GGA found no magnetic order in half, and typically differed by a factor of two in the rest."}, "caution": "The crystal's structure or ground state is in some doubt; see the notes after the results.", "structure": {"cell": {"a": 4.46, "b": 4.927, "c": 12.803}, "sites": [["Ba", "1a", 0, 0, 0], ["Ba", "1b", 0, 0.5, 0.495], ["Ba", "1c", 0.5, 0, 0.2684], ["Ba", "1d", 0.5, 0.5, 0.7844], ["Ga", "1a", 0, 0, 0.6956], ["Ga", "1b", 0, 0.5, 0.1948], ["Ga", "1c", 0.5, 0, 0.5835], ["Ge", "1d", 0.5, 0.5, 0.0739]], "relaxed_in": "r²SCAN", "starting_structure": "a calculated one from the Alexandria database"}, "values": {"log_moment_slope_with_log_volume": 0.69, "hydrostatic_bulk_modulus_GPa": 23.8}, "ground_state": {"method": "r²SCAN", "program": "dft", "energy_above_hull_meV_per_atom": 47, "magnetic_order": "antiferromagnetic"}, "notes_on_the_results": {"notes": ["With 2% less and more volume (steps of 0.02 in ln V), and the shape and atoms relaxed, in the same magnetic order, the pressure changes by +0.50 and −0.45 GPa, which is a bulk modulus of 23.8 GPa. Each 1% of volume changes a by 0.25%, b by 0.15% and c by 0.60%.", "The integral of the spin density's size, which is 0.21 μB per atom, changes by −1.53% when squeezed and by +1.25% when stretched, so d ln m/d ln V is 0.69.", "The remaining notes are on the crystal's structure and ground state.", "Only some starts reach its moments, and DFT often gives such a metal moments that the real one lacks, so this one's may not be real.", "In its magnetic order, a distortion shifts atoms by up to 0.01 Å, which is averaged out in the structure that is given."]}, "run_times": {"this_property": ["r²SCAN relaxation in a fixed cell, 9 runs (16 atoms, 162 k-points, spin-polarised): from 77 s (1 step) to 2.7 min (4 steps) on 16 vCPUs (AMD EPYC), summing to 17 min."]}}